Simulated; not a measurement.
{"material": "amorphous Si₆₁Al₃₉ oxide", "nominal_atomic_percent": {"Al": 13.9, "O": 64.35, "Si": 21.75}, "how_its_cells_were_made": "The learned potential PET-MAD-S 1.6 cooled 6 melts of about 101 atoms (starting temperature 3800 to 4500 K) at 83 to 99 K/ps, with its pressure corrected to DFT's, to 45% of their starting temperature, and then to 300 K in a few ps. VASP, in r²SCAN+rVV10 without spin, then relaxed each glass's atoms and volume at 0 K. Springs kept the hot anions from pairing. So fast a quench leaves more disorder than a real glass has, and the composition may really crystallise or unmix.", "cell": "Number 6 of 6. One cell's values scatter about the glass's.", "atoms_in_the_cell": {"Al": 14, "O": 65, "Si": 22}, "structure": {"method": "A learned potential's quench, last relaxed in r²SCAN+rVV10 by our DFT code.", "cubic_cell_side_angstrom": 11.278, "positions_angstrom": {"Al": [[3.28, 10.08, 0.61], [4.18, 1.0, 7.82], [3.71, 3.75, 6.45], [9.09, 5.37, 10.59], [10.26, 3.07, 1.37], [2.14, 6.64, 6.91], [8.95, 1.15, 0.29], [3.69, 0.9, 2.29], [0.17, 2.26, 9.73], [7.85, 3.9, 1.57], [4.92, 4.35, 0.41], [2.08, 0.91, 6.23], [9.03, 4.1, 6.43], [5.32, 5.8, 6.36]], "O": [[9.09, 0.34, 6.42], [2.99, 11.03, 7.23], [7.77, 1.58, 10.4], [2.65, 6.51, 1.14], [3.58, 0.58, 0.55], [6.03, 7.24, 6.84], [7.63, 4.77, 3.02], [7.3, 10.67, 2.37], [9.14, 8.62, 9.68], [1.41, 3.28, 4.82], [10.32, 6.27, 9.55], [6.88, 11.21, 4.94], [10.13, 7.44, 4.37], [1.32, 5.78, 8.14], [0.48, 8.53, 8.85], [0.13, 3.99, 9.67], [6.67, 3.8, 0.22], [0.79, 6.47, 2.95], [3.54, 5.52, 6.52], [0.19, 7.99, 11.14], [9.43, 4.6, 0.89], [5.61, 5.56, 4.52], [6.14, 3.14, 9.01], [3.1, 10.44, 2.45], [4.75, 5.97, 11.06], [3.96, 3.46, 4.62], [10.15, 2.72, 5.64], [7.31, 9.06, 0.27], [2.7, 7.46, 10.05], [11.0, 2.91, 2.92], [4.2, 8.6, 0.57], [10.53, 1.99, 11.27], [5.04, 4.31, 2.19], [7.57, 7.29, 3.99], [3.9, 3.11, 11.1], [0.41, 0.68, 6.08], [2.82, 8.2, 7.23], [10.63, 4.93, 4.57], [7.9, 6.62, 10.77], [5.02, 9.62, 7.3], [8.85, 9.59, 4.71], [2.8, 1.07, 4.65], [3.27, 9.71, 5.14], [2.0, 9.92, 10.75], [8.5, 4.06, 9.65], [9.25, 10.8, 0.68], [3.0, 2.28, 7.07], [7.55, 9.52, 6.94], [5.63, 1.48, 7.02], [7.94, 5.21, 5.62], [9.01, 8.66, 2.27], [3.11, 5.5, 3.54], [4.25, 1.0, 9.48], [5.46, 4.06, 6.79], [2.77, 2.38, 2.48], [10.23, 4.86, 7.37], [7.91, 2.93, 7.02], [3.04, 8.0, 3.26], [8.63, 2.32, 1.65], [5.3, 9.54, 3.58], [5.24, 0.87, 3.04], [1.79, 1.75, 10.09], [6.59, 8.38, 9.12], [10.63, 1.72, 8.23], [1.13, 6.71, 5.52]], "Si": [[7.34, 5.71, 4.24], [2.64, 2.54, 4.05], [0.06, 6.41, 4.4], [8.24, 9.79, 1.39], [8.08, 10.52, 5.78], [2.36, 6.66, 2.69], [6.4, 2.82, 7.44], [7.68, 8.13, 10.29], [1.48, 8.53, 10.19], [3.69, 7.14, 0.04], [6.19, 10.93, 3.49], [10.36, 1.3, 6.71], [4.48, 4.72, 3.58], [3.51, 9.52, 6.73], [10.56, 7.91, 9.78], [7.32, 3.08, 10.1], [8.88, 8.25, 3.82], [11.1, 3.4, 4.42], [3.32, 1.7, 10.58], [3.69, 9.41, 3.61], [6.32, 8.66, 7.55], [11.23, 5.13, 8.58]]}}, "density": {"method": "The volume that VASP's r²SCAN+rVV10 gave after the learned potential's quench.", "known_error": "It was 4% from the measured density (root mean square) in 45 oxide glasses and dense films.", "g_per_cm3": 2.36}, "thermal_conductivity": {"method": "Calculated by the harmonic theory of Allen and Feldman, in r²SCAN+rVV10 without spin, by our plane-wave PAW DFT code. That relaxed the cell's atoms again at its volume, to 0.003 eV/Å, and found its force constants by perturbation theory, at 500 eV and Γ. They were interpolated to 4×4×4 wavevectors, with the long-ranged forces of the Born charges. A mode's diffusivity sums its couplings to the others by the heat flux, and we gave that sum's delta function a Gaussian's standard deviation of 1.5 meV, which is four spacings of the lower half of the modes. The modes have Bose–Einstein statistics, and the structure is frozen at every temperature. Anharmonicity, the long free paths of sound waves, any electrons' heat and a film's interfaces are left out.", "known_error": "It usually reads low, and it failed its check on films. For about 55 bulk oxide glasses at room temperature, it gave a median 0.8 of the measured value, and 0.65 to 1.1 for eight in ten. About a quarter of those were measured as diffusivities, which we multiplied by our own heat capacities. For 19 oxide and nitride films the median was 0.8 too, but that range was 0.5 to 1.6, and it predicted the changes between one laboratory's films no better than assuming none. In–Zn and In–Ga–Zn oxides read 0.45 to 0.75, and no oxide of Hf or Zr could be checked. Other temperatures are nearly unchecked, and the cold values can be much lower still, as Si₃N₄'s was at 100 K.", "at_300_k_w_per_m_k": 0.911, "along_x_y_and_z_at_300_k_w_per_m_k": [0.91, 0.949, 0.874], "by_temperature_w_per_m_k": {"100 K": 0.43, "150 K": 0.612, "200 K": 0.743, "250 K": 0.839, "300 K": 0.911, "400 K": 1.01, "500 K": 1.07, "600 K": 1.11}}, "dielectric_response": {"method": "Perturbation theory in r²SCAN+rVV10 by our DFT code, on a shifted 2×2×2 mesh, with the ions' part from the harmonic modes at Γ. One soft mode can dominate that part in a cell.", "known_error": "These weren't themselves checked against measurements. In 356 oxide cells both constants were a median 2% above those of a method in VASP, whose static constant erred by about 25% against measured oxides. That one was 1.6 to 1.8 times too high for five of nine films with much La or Zr, and only 0.4 to 0.6 of the four highest measured constants, those of Nb₂O₅, SrTa₂O₆, LaLuO₃ and a bismuth borate.", "electronic_dielectric_constant": 2.26, "static_dielectric_constant": 4.54, "mean_born_charges_e": {"Al": 2.64, "O": -1.63, "Si": 3.14}}, "run_times": ["r²SCAN+rVV10 relaxation, perturbation theory with a field and Allen–Feldman sums in our DFT code (101 atoms): 393 s on 16 vCPUs (AMD EPYC)."]}